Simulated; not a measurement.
{"formula": "PtAgB", "space_group": "R-3m", "property": "electric field gradients and quadrupole couplings", "method": {"name": "r²SCAN", "program": "dft", "known_error": "These runs use's own PAW data, which differ from the ground state's."}, "notes": ["The gradients are for atoms at rest. Vzz is the tensor's principal value of largest size. A coupling is the size of eQVzz/h, for the isotope's tabulated quadrupole moment Q (Stone, IAEA, INDC(NDS)-0833, 2021).", "Spin–orbit coupling is left out, which can move the gradients at and beside Pt. In our tests it moved some heavy elements' by next to nothing, and Bi's in Bi₂Se₃ by over half.", "We haven't compared a gradient at Pt with measurement, so the known error doesn't cover it."], "caution": "Some of these results are doubtful; see the notes after them.", "values": {"sites": {"Pt": {"Vzz_1e21_V_per_m2": -16.9, "asymmetry": 0.0, "Vzz_axis": "along c (towards a neighbouring B)"}, "Ag": {"Vzz_1e21_V_per_m2": -1.76, "asymmetry": 0.0}, "B": {"Vzz_1e21_V_per_m2": -0.6, "asymmetry": 0.0, "isotope": "11B", "quadrupole_coupling_size_MHz": 0.588, "highest_NQR_line_MHz": 0.294}}}, "structure": {"cell": {"a": 3.096, "c": 29.99}, "sites": [["Pt", "6c", 0, 0, 0.1123], ["Ag", "6c", 0, 0, 0.3709], ["B", "6c", 0, 0, 0.1837]], "relaxed_in": "r²SCAN", "starting_structure": "a calculated one from the Alexandria database"}, "ground_state": {"method": "r²SCAN", "program": "dft", "energy_above_hull_meV_per_atom": 31, "magnetic_order": "none"}, "notes_on_the_results": {"notes": ["By Löwdin's projections in the DFT code, Pt's d orbitals hold 8.81 electrons, and dxy + dx²−y² − (dxz + dyz)/2 − dz² is +0.10, with z along the axis of Vzz. These counts move charge from anions to cations, so they compare only between sites with like neighbours, and to about 0.03 electron. A positive imbalance makes Vzz more positive, but uneven p orbitals, which aren't counted, often outweigh it.", "The gradient at Pt is what is left of large parts that cancel.", "At Ag and B, a coarser mesh of k-points may change the gradient by up to a quarter, or by 0.04 × 10²¹ V/m² where it is small."]}, "run_times": {"this_property": ["r²SCAN single point with electric field gradients (6 atoms, 5,292 k-points): 22 s on 4 vCPUs (Intel Xeon).", "r²SCAN single point with electric field gradients on a coarser k-mesh as a check (6 atoms, 2,646 k-points): 35 s on 4 vCPUs (Intel Xeon).", "r²SCAN single point (6 atoms, 1,024 k-points): 12 s on 4 vCPUs (AMD EPYC).", "Together these used 4.6 vCPU-minutes."]}}